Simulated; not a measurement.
{"fragment": "CHCHCHCHCCHC", "formula": "C7H5", "face": "Ir(111)", "about": "Part of a network of reactions for the thermal atomic layer deposition of Ir on itself. The slab was cut from the crystal at rev-vdW-DF2's lattice (a = 3.859 Å), and is 11.1 Å thick, with its lowest 67% of atoms held. In rev-vdW-DF2's tests of this slab with Cl, CO and an adatom, a finer k-mesh than the energies' moved an energy of adsorption by up to 0.02 eV (1.0%), a wider cell (where the site was the same) by 0.05 eV (2.3%), and more held layers by 0.06 eV (2.9%), where the percentages are of those energies' mean size.", "method": "Plane-wave PAW DFT. rev-vdW-DF2 made the structures and vibrations, from starts that learned potentials proposed, and r²SCAN+rVV10, optB88-vdW and RPBE are single points on those structures. optB88-vdW is close kin to rev-vdW-DF2, so their agreement shows little, and RPBE has no dispersion, so it binds large fragments too weakly. A star marks what is adsorbed. Each fragment is alone in its cell on a clean face, where a film that grows is crowded and rough. Energies are electronic, with no zero-point energy unless they say so. The slab is Ir96, with its lowest 64 atoms held, in a cell of 1.03 nm² by 27.5 Å, with a dipole correction. Its k-mesh is 2×2 shifted for structures and 3×3 shifted for energies, which are extrapolated from a Gaussian smearing of 0.2 eV. Each energy had a search for lower electronic states. rev-vdW-DF2's also tested for a magnet, and the other methods have spin only where it found one. Free molecules and solids were relaxed in rev-vdW-DF2 too, in cells and meshes of their own, and each method has one cutoff for them and the slab. Atoms count as bonded within 1.22 times the sum of their covalent radii plus 0.1 Å, and hollows of different stacking aren't told apart. Wavenumbers are with the slab held still, so by the reduced mass the stretch of a bond to one of its atoms is too low, by up to about half where that atom is much the lighter.", "search": "The learned potential PET-MAD relaxed 112 starts, which were made by docking it at random sites. It then tried 96 changes to the lowest. Another learned potential relaxed 144 more starts. DFT relaxed 4 of the proposed structures.", "known_errors": ["Against 9 binding energies of H, O and small molecules on Ru, Rh and Ir, derived from measurements, the mean absolute error was 0.33 eV (29% of the mean size) in rev-vdW-DF2, 0.49 (43%) in r²SCAN+rVV10, 0.33 (29%) in optB88-vdW and 0.29 (25%) in RPBE. In rev-vdW-DF2, all of them were too strong. RPBE's error is mostly that of NH₃ and two alkanes, which it binds too weakly or not at all. In rev-vdW-DF2, 7 differences between them of over 0.2 eV (0.61 on average) were 25% off, and 100% had the right sign. So rev-vdW-DF2 missed our pass mark (0.2 eV and 25%, with differences under 50% off and 85% right in sign). Trends between faces are barely tested. No measured case had a halogen, a precursor or a large ligand, or was on Mo or a compound.", "A random 75 early fragments were searched again, about three times as hard and from another seed. In rev-vdW-DF2 that found a state over 0.1 eV lower (3% of a mean formation energy) in 6 of them, by at most 0.8 eV. The larger ones among them had had about 50 to 65 starts on PET-MAD, where later ones have 112."], "first_starts_that_became_something_else_on_PET-MAD": {"cyclo[C(CHC)CHCHCHCH]*": 5, "cyclo[CCHCCHCHCHCH]*": 3, "cyclo[CCH(C)CHCHCHCH]*": 2, "cyclo[CH(CHCCHC)CHCH]*": 2, "others": 8}, "formation_energy_eV": {"reaction": "7 CH4(g) → CHCHCHCHCCHC* + 11.5 H2(g)", "rev-vdW-DF2": 6.14, "r²SCAN+rVV10": 6.71, "optB88-vdW": 6.44, "RPBE": 8.83, "range": "2.69 eV, 38% of their mean size (0.57 eV without RPBE)", "signs": "agree"}, "in_rev-vdW-DF2": {"bonded": "C to 3 Ir; C to 1 Ir (×4); C to 2 Ir (×2)", "bonds_to_the_slab_Å": {"C1–Ir(s)": [1.99, 2.03, 2.12], "C2–Ir(s)": [2.19], "C4–Ir(s)": [2.05, 2.27], "C5–Ir(s)": [2.17], "C7–Ir(s)": [2.34], "C9–Ir(s)": [2.18], "C11–Ir(s)": [2.05, 2.11]}, "own_bonds_Å": {"C1–C2": 1.45, "C2–C4": 1.45, "C4–C5": 1.47, "C5–C7": 1.47, "C7–C9": 1.43, "C9–C11": 1.47}, "bader_charge_e": -0.72, "bader_charges_e": {"C1": -0.37, "C2": -0.06, "C4": -0.18, "C5": -0.08, "C7": -0.06, "C9": -0.07, "C11": -0.21}, "work_function_eV": {"clean": 5.75, "with_it": 4.57}, "d_band_centre_of_the_bonded_atoms_when_clean_eV": -2.13, "largest_move_of_a_slab_atom_Å": 0.23, "wavenumbers_cm-1": "173 229 295 317 357 429 452 468 484 502 531 569 606 618 744 789 827 836 855 893 938 995 1063 1109 1125 1149 1161 1268 1322 1337 1380 2971 2997 3017 3041 3072", "poses_and_their_eV_above_it_on_the_structures_mesh": [["C to 3 Ir; C to 1 Ir (×4); C to 2 Ir (×2)", 0.0], ["C to 3 Ir; C to 1 Ir (×4); C to 2 Ir (×2)", 0.07], ["C to 3 Ir; C to 1 Ir (×4); C to 2 Ir (×2)", 0.69]], "structure_Å": "C1 0.00 0.00 1.28; C2 0.24 1.16 2.11; H3 -0.45 1.47 2.91; C4 1.34 2.01 1.69; C5 1.53 3.41 2.10; H6 0.79 3.86 2.77; C7 2.90 3.94 2.24; H8 2.97 4.92 2.71; C9 4.10 3.17 2.14; H10 4.96 3.53 2.70; C11 4.10 1.76 1.71; H12 4.18 0.97 2.48; Ir(s) -1.50 -0.75 0.14; Ir(s) -0.17 1.70 0.03; Ir(s) 1.32 -0.82 0.05; Ir(s) 2.65 1.52 0.20; Ir(s) 1.21 4.06 0.05; Ir(s) 3.96 4.05 0.16; Ir(s) 5.34 1.60 0.08"}, "run_times": ["a search for a fragment's poses with the learned potential PET-MAD (108 atoms): 1,030 s on 16 vCPUs (AMD EPYC).", "relaxations with a learned potential, and not DFT (108 atoms): 24 s on one shared H100.", "rev-vdW-DF2 relaxation of a slab, 5 runs (96 to 108 atoms): 58 to 231 s each on 16 vCPUs (AMD EPYC).", "rev-vdW-DF2 single point on a slab, with a search for lower electronic states, 3 runs (96 to 108 atoms): 30 to 754 s each on 16 vCPUs (AMD EPYC).", "r²SCAN+rVV10 single point on a slab, with a search for lower electronic states, 2 runs (96 to 108 atoms): 206 to 369 s each on 16 vCPUs (AMD EPYC).", "optB88-vdW single point on a slab, with a search for lower electronic states, 2 runs (96 to 108 atoms): 52 to 116 s each on 16 vCPUs (AMD EPYC).", "RPBE single point on a slab, with a search for lower electronic states, 2 runs (96 to 108 atoms): 39 to 115 s each on 16 vCPUs (AMD EPYC).", "rev-vdW-DF2 force constants of an adsorbate by finite differences in the DFT code, 2 runs (108 atoms): 946 to 1,263 s each on 16 vCPUs (AMD EPYC)."]}